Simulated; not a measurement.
{"formula": "Zr4Mo2C3P3", "space_group": "C2/c", "property": "orbital make-up of the electronic states", "method": {"name": "r²SCAN, with Löwdin's projections of the states", "program": "our DFT code", "known_error": "In our tests on 61 crystals, our DFT code and VASP agreed within 0.05 eV on a centre and 1 point on a share nine times in ten, but another choice of orbitals often changes a share by 10 to 60% of itself, and typically moves a centre by 0.1 eV, or by 0.3 for an early metal's d and 0.7 for a metal's p."}, "notes": ["Our DFT code projects the states on free atoms' orbitals, made orthogonal by Löwdin's method, and our own script averages over energy, so counts and shares are approximate.", "A shell's centre is the mean energy of the middle 80% of its filled states, over all its element's atoms, and its marks are the means around their 10% and 90% points. Its count includes its share of the bonds, so a formally empty shell has one too.", "Energies are from the Fermi level, and states are counted down to −17 eV. A shell may have gaps between its marks, so its centre is a mean and needn't be a level. Weight in a distant band can pull a mark far out, and the centre too.", "Densities of states are of both spins, and are converged to about 5%, except beside narrow peaks and in dips. Those at the Fermi level are averaged over about 0.1 eV, so beside a steep edge they take in its tail.", "The rest of the states lies in shells that aren't named, such as most elements' outer s, or in no orbital, as between the atoms. Most metals' empty p shells aren't projected on, so their neighbours' counts and shares take in part of that weight."], "structure": {"cell": {"a": 10.049, "b": 5.82, "c": 12.371, "beta": 105.54}, "sites": [["Zr", "8f", 0.1191, 0.0802, 0.1068], ["Zr", "8f", 0.2131, 0.0849, 0.3932], ["Mo", "8f", 0.0588, 0.4134, 0.9125], ["C", "4c", 0.25, 0.25, 0], ["C", "8f", 0.0826, 0.2516, 0.5001], ["P", "4e", 0, 0.8821, 0.25], ["P", "8f", 0.1514, 0.4322, 0.2511]], "relaxed_in": "r²SCAN", "starting_structure": "a calculated one from the Open Quantum Materials Database"}, "values": {"filled_shells": {"Zr 4d": {"electrons_per_atom": 2.9, "centre_eV": null, "lower_mark_eV": null, "upper_mark_eV": -0.9}, "Mo 4d": {"electrons_per_atom": 5.1, "centre_eV": -3.44, "lower_mark_eV": null, "upper_mark_eV": -0.8}, "C 2p": {"electrons_per_atom": 3.2, "centre_eV": -4.02, "lower_mark_eV": -5.6, "upper_mark_eV": -2.3}, "P 3p": {"electrons_per_atom": 3.7, "centre_eV": -3.64, "lower_mark_eV": -5.8, "upper_mark_eV": -1.3}}, "states_at_the_fermi_level_per_eV_per_atom": 0.29, "mean_states_per_eV_per_atom_in_ranges_from_the_fermi_level": {"−1.5 to 0 eV": 0.37, "−0.3 to 0 eV": 0.23, "0 to 0.3 eV": 0.33, "0 to 1.5 eV": 0.43}, "shares_at_the_fermi_level_percent": {"Zr 4d": 44, "Mo 4d": 38, "P 3p": 7, "C 2p": 6, "the rest": 5}, "states_at_the_fermi_level_per_eV_per_atom_of_its_element": {"Zr 4d": 0.38, "Mo 4d": 0.65, "C 2p": 0.067, "P 3p": 0.086}}, "ground_state": {"method": "r²SCAN", "program": "our DFT code", "energy_above_hull_meV_per_atom": 54, "magnetic_order": "none"}, "notes_on_the_results": {"notes": ["Part of Zr 4d lies far down, among the s bands, which pull its lower mark down to −9.3 eV, and can pull its centre too, which comes out at −3.60 eV, so neither is given as a value.", "Part of Mo 4d lies far down, among the s bands, which pull its lower mark down to −7.8 eV, so that isn't given as a value.", "Within 1.5 eV of the Fermi level the density of states, per eV and atom and averaged over about 0.1 eV, is highest (0.59) at −0.90 eV. It stays above half of that from −1.98 to −0.63 eV, which reaches beyond those 1.5 eV. Within 1.5 eV of the Fermi level it is lowest (0.15) at −0.35 eV."]}, "run_times": {"this_property": ["Our DFT code, r²SCAN single point with density of states (24 atoms, 147 k-points, 1,014-point k-mesh for the density of states): 86 s on 16 vCPUs (AMD EPYC)."]}}